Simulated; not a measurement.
{"formula": "Zn2WO4", "space_group": "C2/c", "property": "point defect", "of": {"defect": "N on O's site", "site": ["O", "8f", 0.1512, 0.2948, 0.676]}, "method": {"name": "HSE06 supercell at one k-point, with the atoms held where r²SCAN left them after a search in PBEsol, and corrected for its size", "program": "VASP 6.6.1, with our DFT code for the band gap and the permittivities, and pydefect 0.10.1 for the correction"}, "notes": ["Charges from +1 to −1 were calculated, in a supercell of 70 atoms whose images lie 10.2 Å apart. There, at one mean-value k-point, away from Γ, VASP relaxed eleven defect structures with PBEsol, and then, with r²SCAN, the best at each charge that the defect held. A relaxation stops, often at its first step in the second functional, once it is predicted to gain under 4 meV more in the first or 8 meV in the second, and that gain is counted. One that runs out of steps may have up to 50 meV left. The size correction (after Kumagai and Oba) uses a static permittivity of 13 to 31 by axis. Of two sites it is on the one that is lowest at a charge of −1, by 0.11 eV in PBEsol. Its other charges were started only there, and on another site its levels may differ.", "Only the nearest neighbours are listed, so longer bonds may be left out.", "A shallow level's depth isn't the hybrid's own, since the model takes its mass and permittivity from the study in r²SCAN.", "The remaining notes are on the crystal's structure and ground state.", "The gap in r²SCAN is typically 20 to 30% too narrow, by our tests."], "caution": "Some of these results are doubtful; see the notes after them.", "structure": {"cell": {"a": 7.924, "b": 10.906, "c": 4.787, "beta": 115.23}, "sites": [["Zn", "8f", 0.1433, 0.1192, 0.4662], ["W", "4e", 0, 0.6029, 0.25], ["O", "8f", 0.1522, 0.4502, 0.1577], ["O", "8f", 0.1512, 0.2948, 0.676]], "relaxed_in": "r²SCAN", "starting_structure": "a calculated one from the Open Quantum Materials Database"}, "values": {"host_band_gap_eV": 1.87, "stable_charges": [0, -1], "transition_levels": [{"charges": "0/-1", "above_valence_band_eV": 0.02, "below_conduction_band_eV": 1.85, "kind": "shallow acceptor"}]}, "ground_state": {"method": "r²SCAN", "program": "our DFT code", "energy_above_hull_meV_per_atom": 92, "magnetic_order": "none"}, "notes_on_the_results": {"notes": ["VASP then ran HSE06 on two of the defect's structures and on the perfect cell, with the atoms held. Those are the states that were stable in r²SCAN or might become so, and the hybrid hasn't tested any other charge. The valence-band top is the perfect cell's highest level, moved by r²SCAN's step from its k-point to the true top, and the gap of 1.9 eV is HSE06's by our DFT code. These values leave out spin–orbit coupling, which narrows the ground state's gap by 0.05 eV.", "As the Fermi level rises through the gap, the defect's charge goes from 0 to −1. (0/−1) is shallow: no deeper state of its hole was found, and a hydrogen-like model with a calculated band mass of 0.52 free-electron masses binds it by roughly 0.021 eV. No positive state was found to be stable in the gap.", "Counting from the valence-band top, the study from r²SCAN's energies, in the same gap, has (0/−1) shallow, about 0.021 eV from the valence-band top by a hydrogen-like model.", "At a charge of −1, it has 1 W at 1.75 Å and 2 Zn at 2.01 to 2.07 Å, where O had 1 W at 1.78 Å and 2 Zn at 2.15 to 2.22 Å.", "In HSE06 some of the charge is in a band at a charge of 0, so that state is left out.", "At a charge of −1, HSE06 leaves a force of 0.7 eV/Å, net of any in the perfect cell, on an atom, so that state might gain up to some tenths of an eV by relaxing.", "These further numbers aren't settled. A state at a charge of 0 isn't counted, since some of the charge is in a band. If it is counted, then by HSE06's own states, at 0 and −1, (0/−1) lies 0.22 eV above the valence-band top. The energy of so spread a hole depends on the cell. At its one k-point, the perfect crystal's highest filled level lies 0.07 eV below the valence-band top, and the hole gains up to 0.14 eV by exchange with itself."], "on_the_method": {"known_error": "Only two deep acceptors' levels were checked, which were 0.06 and 0.13 eV deeper than measured."}}, "run_times": {"this_property": ["Our DFT code, r²SCAN single point (14 atoms, 60 k-points): 7 s on 4 vCPUs (AMD EPYC).", "Our DFT code, HSE06 single point with band energies (14 atoms, 90 k-points, bands at 4 k-points): 2.4 min on 16 vCPUs (AMD EPYC).", "Our DFT code, r²SCAN single point with band energies (14 atoms, 96 k-points, bands at 4 k-points): 11 s on 4 vCPUs (AMD EPYC).", "Our DFT code, r²SCAN DFPT Γ-point phonons, permittivity and Born charges with their ground state (14 atoms, 144 k-points, further k-points of its own for the field's response): 2.7 min on 16 vCPUs (AMD EPYC).", "pydefect, finite-size charge corrections, 11 runs: 2 to 3 s each on 4 vCPUs (AMD EPYC), summing to 24 s.", "Its runs, timed or not, include those on the perfect crystal, and the semilocal search for the defect's structures."]}}